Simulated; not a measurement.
{"formula": "Ag3Au", "space_group": "I4/mmm", "property": "optical response and colour of a metal", "method": {"name": "r²SCAN", "program": "dft", "known_error": "In our tests on 21 metals, its reflectance near 633 nm missed the measured one by 4 percentage points in the median, but by 19 to 28 in copper, TiN and AuAl₂, and in an earlier test by 38 in VN."}, "notes": ["The spectrum is that of independent particles, without local fields or spin–orbit coupling. The free electrons' damping isn't calculated, but taken as 0.1 eV. The transitions between bands are smeared by 0.1 eV, and their lifetimes, which would smooth peaks and dips, are left out.", "A reflectance is a flat surface's at normal incidence, and the colour is that of its mirror reflection in daylight. They and ε are means over polarisations. The film is free-standing and has that mean ε, and the sunlight is AM1.5G. The sphere is far smaller than the wavelength, and a value for a range is a mean over photon energy. The dip is the lowest clear local minimum from 390 to 750 nm, and its place is only rough.", "r²SCAN puts the filled d bands of Ag and Au too high, so any transitions from them begin too low, in a true metal by some tenths of an eV.", "The lowest plasmon is taken as the first energy at which ε₁ rises through zero with an ε₂ under 2, or under 5 if that zero is sharp."], "structure": {"cell": {"a": 4.107, "c": 8.222}, "sites": [["Ag", "2a", 0, 0, 0], ["Ag", "4d", 0, 0.5, 0.25], ["Au", "2b", 0, 0, 0.5]], "relaxed_in": "r²SCAN", "starting_structure": "a calculated one from the Alexandria database"}, "values": {"unscreened_plasma_energy_of_free_electrons_eV": 8.5, "least_unscreened_plasma_energy_over_polarisations_eV": 8.44, "polarisation_of_plasmon_and_onset": "none, as they are those of the mean ε", "lowest_plasmon_eV": null, "interband_onset_eV": null, "reflectance_percent": {"450 nm": 78, "550 nm": 93, "633 nm": 95, "650 nm": 95}, "permittivity_at_633_nm": {"ε1": -17, "ε2": 2.1}, "dip_in_reflectance": {"wavelength_nm": 400, "reflectance_percent": 26}, "interband_ε2": {"0.5 eV": 44, "0.75 eV": 33, "1 eV": 9.7, "1.25 eV": 4.5, "1.5 eV": 2.5, "2 eV": 1.0, "3 eV": 2.5, "5 eV": 4.3}, "plasmonic_quality_−ε1/ε2_at_633_nm": 8.3, "colour_CIELAB": {"L*": 97, "a*": -6, "b*": 14, "C*": 15}, "sunlight_absorbed_by_an_opaque_piece_percent": 11, "daylight_through_a_10_nm_film_percent": 60, "width_of_hyperbolic_range_eV": 0.0, "absorption_of_a_small_sphere_in_water_um2_per_um3": {"400 to 700 nm": 48, "700 to 1350 nm": 0.66}, "mean_interband_ε2_from_800_to_2500_nm": 18}, "ground_state": {"method": "r²SCAN", "program": "dft", "energy_above_hull_meV_per_atom": 0, "magnetic_order": "none"}, "notes_on_the_results": {"notes": ["The free electrons' plasma energy is 8.50 eV (8.4 across c and 8.6 along c). The mean ε₁ first rises through zero at 3.10 eV, but with an ε₂ of 3.6 that is too damped to count as a plasmon. With such a loss a zero counts only if its width is under a fifth of its energy, and this one's width is 1.73 eV. The mean ε has no plasmon up to 20 eV.", "Up to 8 eV, the mean ε₂ of the transitions between bands has a local peak of 5.9 at 3.5 eV. It is already over 1 at 0.3 eV, the lowest energy that is looked at, so no onset is given. But it falls under 1 higher up. Counting only energies below 5 eV, it stays there longest from 2.02 eV, and that stretch ends at 2.82 eV.", "Between 0.5 and 5 eV, a small sphere of it in water absorbs with its most prominent peak at 2.75 eV, where its cross-section for each volume is 286 μm² per μm³ and ε is −3.6 + 0.95i. The sphere's plasmon needs ε₁ near −3.5 and a small ε₂.", "From 3.08 eV to 3.14 eV, ε₁ is negative for one polarisation and positive for another. But to count as hyperbolic it has to be larger in size than ε₂ in both, and no such range is 0.05 eV wide. Within that stretch it comes nearest at 3.11 eV, where ε is 0.12 + 3.7i across c and −0.16 + 3.6i along c."]}, "run_times": {"this_property": ["r²SCAN single point with independent-particle optics (4 atoms, 864 k-points, 22 empty bands): 75 s on 4 vCPUs (AMD EPYC)."]}}